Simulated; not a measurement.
{"formula": "Nb2P4O15", "space_group": "P2_1", "property": "point defect", "of": {"defect": "Ta on Nb's site", "site": ["Nb", "2a", 0.1961, 0, 0.4017]}, "method": {"name": "HSE06 supercell at one k-point, with the atoms held where r²SCAN left them after a search in PBEsol, and corrected for its size", "program": "VASP 6.6.1, with our DFT code for the band gap and the permittivities, and pydefect 0.10.1 for the correction", "known_error": "Twelve levels of V to Ni in five semiconductors, none an oxide or halide, lay 0.2 eV too near the valence band on average and up to 0.75; those tests had no 4d or 5d guest."}, "notes": ["VASP then ran HSE06 on four of the defect's structures and on the perfect cell, with the atoms held. Those are the states that were stable in r²SCAN or might become so, with any other spin that lay lowest in PBEsol but that neither of the two could hold, and the hybrid hasn't tested any other charge. The valence-band top is the perfect cell's highest level, moved by r²SCAN's step from its k-point to the true top, and the gap of 5.3 eV is HSE06's by our DFT code.", "An electron that might trap itself beside it wasn't sought. This Ta has no valence electron left to give once the defect's charge is 0, so at +2 the further holes are on the host's atoms. Only the nearest neighbours are listed, so longer bonds may be left out.", "In such a compound of Nb, HSE06's gap may be too wide as well as too narrow, and the levels' depths err with it.", "Spin–orbit coupling is left out, though it is strong in the 5d shell of Ta, so any level or spin that involves that shell is less sure.", "The remaining notes are on the crystal's structure and ground state.", "In a wide-gap oxide of Ti, V, Nb, Ta, Mo or W, the gap in r²SCAN is typically 0 to 15% below the measured edge of absorption, by our tests."], "caution": "Some of these results are doubtful; see the notes after them.", "values": {"host_band_gap_eV": 5.34, "stable_charges": null, "transition_levels": [{"charges": "+2/0", "above_valence_band_eV": null, "below_conduction_band_eV": null}]}, "structure": {"cell": {"a": 8.435, "b": 6.649, "c": 10.951, "beta": 105.79}, "sites": [["Nb", "2a", 0.1961, 0, 0.4017], ["Nb", "2a", 0.2158, 0.9766, 0.8975], ["P", "2a", 0.1732, 0.6731, 0.1432], ["P", "2a", 0.1901, 0.2971, 0.6577], ["P", "2a", 0.413, 0.6149, 0.6113], ["P", "2a", 0.4163, 0.3512, 0.1456], ["O", "2a", 0.0153, 0.5566, 0.094], ["O", "2a", 0.0355, 0.4152, 0.5983], ["O", "2a", 0.1606, 0.2149, 0.3159], ["O", "2a", 0.1707, 0.809, 0.7769], ["O", "2a", 0.1735, 0.809, 0.2534], ["O", "2a", 0.1993, 0.2271, 0.7909], ["O", "2a", 0.2193, 0.1273, 0.5739], ["O", "2a", 0.2218, 0.7826, 0.0376], ["O", "2a", 0.2815, 0.7108, 0.5113], ["O", "2a", 0.3089, 0.1986, 0.0661], ["O", "2a", 0.319, 0.5193, 0.1975], ["O", "2a", 0.3451, 0.4425, 0.6823], ["O", "2a", 0.4463, 0.0215, 0.4294], ["O", "2a", 0.464, 0.957, 0.9143], ["O", "2a", 0.4818, 0.7692, 0.7213]], "relaxed_in": "r²SCAN", "starting_structure": "a calculated one from the Materials Project"}, "ground_state": {"method": "r²SCAN", "program": "our DFT code", "energy_above_hull_meV_per_atom": 15, "magnetic_order": "none"}, "notes_on_the_results": {"notes": ["Charges from +4 to −2 were calculated, in a supercell of 84 atoms whose images lie 10.7 Å apart. There, at one mean-value k-point, away from Γ, VASP relaxed 24 defect structures with PBEsol, and then, with r²SCAN, the best at each charge that the defect held. A relaxation stops, often at its first step in the second functional, once it is predicted to gain under 4 meV more in the first or 8 meV in the second, and that gain is counted. One that runs out of steps may have up to 50 meV left. The size correction (after Kumagai and Oba) uses a static permittivity of 6.6 to 8.3 by axis. Of three sites it is on the one that is lowest at a charge of 0, by 0.00 and 0.00 eV in PBEsol. Its other charges were started only there, and on another site its levels may differ. Of the four sites that Nb has, only three were calculated.", "The study in r²SCAN has these doubts. At a charge of +2, but for the move of the valence-band top to HSE06's, holes are bound hardly more deeply than in the perfect crystal, if at all, and may lie on the host. So that charge isn't counted. Whether a charge more positive than 0 is stable isn't known, since that turns on an energy that this method can't give. The hybrid ran only on its structures, so a level beside a charge of +2 isn't settled here either.", "As the Fermi level rises through the gap, the defect's charge seems to go from +2 to 0. (+2/0) isn't settled, and came out 1.61 eV above the valence-band top and 3.73 eV below the conduction-band bottom. It takes more than one electron at once (negative U), and there the charge +1 lies 0.52 eV higher. No negative state was found to be stable in the gap.", "Counting from the valence-band top, the study from r²SCAN's energies, in the same gap, has (+2/0) at 1.56 eV. Not all of that study's levels are settled.", "At a charge of 0, it has 5 O at 1.72 to 2.04 Å, where Nb had 5 O at 1.69 to 2.05 Å. At a charge of +2, it has 6 O at 1.95 to 2.06 Å, where Nb had 5 O at 1.69 to 2.05 Å, and 4 O atoms have moved 0.6 to 0.8 Å off their sites, and two O have formed a bond of 1.40 Å.", "At a charge of +2, HSE06 leaves a force of 1.0 eV/Å, net of any in the perfect cell, on an atom, so that state might gain up to some tenths of an eV by relaxing.", "At a charge of +4 and +2 at least one starting structure didn't settle, or rearranged the whole cell, and is left out. Where Ta has a partly filled d or f shell, its levels are less sure, since its structures and spins come from semilocal functionals, and a hybrid too can misplace such a shell.", "The remaining notes are on the crystal's structure and ground state.", "The crystal's relaxation began in space group P1 with 42 atoms in the primitive cell, and ended within 0.03 Å of the higher symmetry of space group P2_1."]}, "run_times": {"this_property": ["Our DFT code, r²SCAN single point, 2 runs (42 atoms): 22 s (18 k-points) and 73 s (72 k-points) on 16 vCPUs (Intel Xeon).", "Our DFT code, HSE06 single point with band energies (42 atoms, 12 k-points, bands at 1 k-point): 7.6 min on 16 vCPUs (Intel Xeon).", "Our DFT code, r²SCAN single point with band energies (42 atoms, 45 k-points, bands at 4 k-points): 46 s on 16 vCPUs (Intel Xeon).", "Our DFT code, r²SCAN DFPT Γ-point phonons, permittivity and Born charges with their ground state (42 atoms, 18 k-points, further k-points of its own for the field's response): 4.5 min on 16 vCPUs (AMD EPYC).", "pydefect, finite-size charge corrections, 34 runs: 1 to 6 s each on 4 vCPUs, summing to 97 s.", "Its runs, timed or not, include those on the perfect crystal, and the semilocal search for the defect's structures."]}}